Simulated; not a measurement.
{"step": "Rh(CH2CHCH2)3* + O* → Rh(CH2CHCH2)2(CH2CHCH)* + OH*", "covered_by": "O*, 14 in the cell, or 7.9 a nm²", "face": "Rh(211)", "about": "Part of a network of reactions for the thermal atomic layer deposition of Rh on itself. The slab was cut from the crystal at rev-vdW-DF2's lattice (a = 3.811 Å), and is 8.4 Å thick, with its lowest 50% of atoms held. It has (111) terraces three atoms wide, between (100) steps. In rev-vdW-DF2's tests of this slab with Cl, CO and an adatom, a finer k-mesh than the energies' moved an energy of adsorption by up to 0.02 eV (1.3%), a wider cell (where the site was the same) by 0.006 eV (0.4%), and more held layers by 0.03 eV (1.7%), where the percentages are of those energies' mean size. The clean slab has no moment in rev-vdW-DF2, but r²SCAN+rVV10 has a magnetic state that is 2 meV an atom lower, which isn't used.", "method": "Plane-wave PAW DFT in our DFT code. rev-vdW-DF2 made the structures and vibrations, from starts that learned potentials proposed, and r²SCAN+rVV10, optB88-vdW and RPBE are single points on those structures. optB88-vdW is close kin to rev-vdW-DF2, so their agreement shows little. RPBE has no dispersion, so it binds large fragments too weakly, to the slab and to each other. A star marks what is adsorbed. Energies are electronic, with no zero-point energy unless they say so. PET-MAD ran with D3 dispersion. The slab is Rh120, with its lowest 60 atoms held, in a cell of 1.78 nm² by 25 Å, with a dipole correction. Its k-mesh is 2×2 shifted for structures and 2×2 shifted for energies, which are extrapolated from a Gaussian smearing of 0.2 eV. Each energy had a search for lower electronic states. rev-vdW-DF2's also tested for a magnet, and the other methods have spin only where it found one. In a bond or a structure the slab's atoms are marked (s) and the layer's (l), and z is from the slab's highest atom under the layer alone. Atoms count as bonded within 1.22 times the sum of their covalent radii plus 0.1 Å, and hollows of different stacking aren't told apart. Wavenumbers are with the slab held still, so by the reduced mass the stretch of a bond to one of its atoms is too low, by up to about half where that atom is much the lighter. The layer is held still too, so the stretch of a heavy atom's bond to one of its light atoms can be several times too low. The layer's copies are spectators, and whatever the equation names is added to them. Every structure has that same count, which stay whole on the slab but are arranged anew, and its energy is taken against the layer alone, as its own search arranged it, which needn't be the lowest way. What is added can squeeze the spectators into the rest of a small cell, which can cost more than on a wide face at this coverage. Only a metal atom that is added, bare or in a complex, may bond to spectators, and not if one of its ligands is their like. Any other bond to one counts as another species, and so as another step. Whether such a layer would form, or last at a process's temperature, isn't tested here. Each reactant and product is at its lowest found, in a cell of its own with the whole layer. But Rh(CH2CHCH2)3* was sought by landing the free molecule, so a lower form may lie behind a barrier. A path may pass through such a form, and the values still count from the given one.", "the_layer_alone_in_rev-vdW-DF2": {"copies_by_their_bonds": {"O to 3 Rh": 13, "O to 2 Rh": 1}}, "search": "The learned potential PET-MAD began 18 scans and 40 guesses with the bonds half made, tried tops in 112 further arrangements of the spectators, and refined the lowest. Another search began from a low pose of Rh(CH2CHCH2)3* that DFT had relaxed. DFT tried only the lowest few paths, and a lower one may exist. Moves between sites, of the spectators too, are taken to be faster than the step.", "known_errors": ["Against 15 barriers of small molecules on Ru, Rh, Ir and NiAl, derived from measurements (three are those of functionals that match molecular beams, one of them RPBE), the mean absolute error was 0.41 eV (46% of the mean size) in rev-vdW-DF2, 0.50 (55%) in r²SCAN+rVV10, 0.35 (39%) in optB88-vdW and 0.16 (18%) in RPBE. On average rev-vdW-DF2 put the 7 from the gas 0.56 eV (77%) too low, the 5 splittings on the surface 0.29 eV (31%) too low and the 3 recombinations 0.28 eV (22%) too high. In rev-vdW-DF2, 29 differences between them of over 0.2 eV (0.87 on average) were 58% off, and 86% had the right sign. So rev-vdW-DF2 missed our pass mark (0.2 eV and 25%, with differences under 50% off and 85% right in sign). RPBE met it. Trends between faces are barely tested. No measured case had a halogen, a precursor or a large ligand, or was on Mo or a silicide.", "In all 26 whole reactions that were checked against tabulated enthalpies (of metal halides, carbonyls and RuO₄), all four methods put the way from the gaseous precursor to the film too far uphill, by a mean 1.6 to 1.9 eV a molecule (47% to 57% of the mean size). Their spread doesn't show this error, and how it's shared among the steps is unknown.", "That check is of clean faces. Among spectators only two values were checked, water's binding among O on Ru and CO's barrier to burning among O on Rh (with 0.44 of a layer, against the measured 0.5), and the mean absolute error was 0.18 eV (20% of the mean size) in rev-vdW-DF2, 0.33 (37%) in r²SCAN+rVV10, 0.18 (21%) in optB88-vdW and 0.27 (30%) in RPBE. These are too few for a pass.", "A lower arrangement may exist. A fragment that is no step's reactant has seldom had such a start.", "Of 161 random states and tops on covered faces, a search twice as long from another seed found one lower by over 0.1 eV for 29 (18%), by 1.12 eV at most, and only a higher one for 25. It found one for 1 of the 2 that had none.", "In 14 random cases with no spin in the narrower cells, VASP's r²SCAN+rVV10 gave the saddles' heights over their two ends within 0.008 eV of this program's on average (1.0% of their mean size), and 0.04 eV at worst."], "outcome": "The top is a saddle that was converged on DFT's forces, with a negative curvature along its mode. DFT relaxations from its two sides gave the structures before and after it. Those could stop at 0.05 eV/Å, so either may be a shelf and no true minimum.", "top_above_the_reactants_eV": {"covered": {"rev-vdW-DF2": 1.32, "r²SCAN+rVV10": 1.4, "optB88-vdW": 1.54, "RPBE": 1.62, "range": "0.30 eV, 20% of their mean size (0.22 eV without RPBE)"}, "clean": {"rev-vdW-DF2": 1.25, "r²SCAN+rVV10": 1.35, "optB88-vdW": 1.26, "RPBE": 1.44}}, "rise_of_the_top_from_the_clean_face_eV": {"rev-vdW-DF2": 3.3, "r²SCAN+rVV10": 3.34, "optB88-vdW": 3.29, "RPBE": 3.74, "range": "0.45 eV, 13% of their mean size (0.05 eV without RPBE)", "signs": "agree"}, "rates": {"about": "By transition-state theory, at kT/h over the highest in free energy of the top and the two sides, with no tunnelling, diffusion or count of equivalent paths. Where two fragments meet, a constant is per site, and is to be multiplied by both coverages. The adsorbate's atoms vibrate harmonically on a rigid slab, with imaginary modes and those under 50 cm⁻¹ raised to that, which understates the entropy of what is loosely bound. They leave out the layer's own vibrations and the entropy of its arrangements. The products apart have no energy here, so no rise to them is counted.", "°C": [200, 300, 400], "forward": {"rev-vdW-DF2_zero_point_change_to_the_top_eV": -0.11, "rev-vdW-DF2_prefactor_over_the_top_at_300_°C_per_s": "6.0e+12", "log10_rate_constant_per_s": {"rev-vdW-DF2": [-0.1, 2.2, 3.8], "r²SCAN+rVV10": [-1.0, 1.5, 3.2], "optB88-vdW": [-2.4, 0.3, 2.2], "RPBE": [-3.3, -0.5, 1.5], "range": [3.2, 2.7, 2.3], "range_without_RPBE": [2.3, 1.9, 1.6]}}}, "in_rev-vdW-DF2": {"apart": {"Rh(CH2CHCH2)3*": "Rh to 4 Rh; C to 1 Rh (×5)", "O*": "O to 3 Rh"}, "along_the_path": {"before": {"eV_against_the_top_on_the_structures_mesh": -0.32, "parting_C7–H8_Å": 1.09, "forming_H8–O26_Å": 2.19, "bonded": "Rh to 5 Rh; C to 1 Rh (×4); O to 2 Rh"}, "top": {"eV_against_the_top_on_the_structures_mesh": 0.0, "parting_C7–H8_Å": 1.21, "forming_H8–O26_Å": 1.44, "bonded": "Rh to 5 Rh; C to 1 Rh (×5); O to 2 Rh"}, "after": {"eV_against_the_top_on_the_structures_mesh": -1.36, "parting_C7–H8_Å": 2.56, "forming_H8–O26_Å": 0.98, "bonded": "Rh to 5 Rh; C to 1 Rh (×5); O to 2 Rh"}}, "at_the_top": {"bonds_to_the_slab_Å": {"Rh1–Rh(s)": [2.58, 2.71, 2.9, 2.91, 2.96], "C7–Rh(s)": [2.25], "C10–Rh(s)": [2.1], "C13–Rh(s)": [2.34], "C21–Rh(s)": [2.21], "C23–Rh(s)": [2.26], "O26–Rh(s)": [1.95, 1.96]}, "own_bonds_Å": {"Rh1–C2": 2.26, "Rh1–C5": 2.15, "C2–C5": 1.4, "Rh1–C7": 2.28, "C5–C7": 1.44, "C7–H8": 1.21, "C10–C13": 1.43, "Rh1–C15": 2.21, "C13–C15": 1.48, "Rh1–C18": 2.17, "C18–C21": 1.46, "C21–C23": 1.41}, "bader_charge_e": -0.28, "bader_charges_e": {"Rh1": 0.35, "C2": -0.08, "C5": -0.05, "C7": -0.3, "C10": -0.11, "C13": -0.11, "C15": -0.09, "C18": -0.07, "C21": -0.06, "C23": -0.1, "O26": -0.72}, "work_function_eV": {"the_layer_alone": 5.82, "with_it": 5.2}, "wavenumbers_cm-1": "623i 87 101 115 122 134 154 171 186 192 212 247 254 271 289 298 341 351 361 389 430 434 451 494 507 531 547 631 667 685 719 756 768 884 885 901 928 933 947 949 954 963 988 997 1024 1027 1043 1052 1108 1165 1190 1199 1203 1230 1247 1347 1369 1379 1401 1424 1435 1468 1477 1551 2956 2993 2994 3017 3028 3028 3031 3048 3066 3072 3075 3083 3118 3168", "to_the_nearest_spectators_Å": ["H9–O(l) 2.12", "H3–O(l) 2.21", "H17–O(l) 2.23"], "structure_Å": "Rh1 0.00 0.00 0.94; C2 0.58 1.86 2.08; H3 0.87 2.53 1.28; H4 -0.12 2.27 2.81; C5 1.36 0.76 2.43; H6 1.27 0.30 3.42; C7 2.22 0.14 1.45; H8 3.26 0.76 1.40; H9 2.56 -0.85 1.74; C10 -0.35 -4.44 1.77; H11 -0.98 -5.16 2.30; H12 0.73 -4.66 1.78; C13 -0.77 -3.07 1.76; H14 -1.77 -2.89 2.18; C15 0.23 -1.99 1.88; H16 0.25 -1.62 2.91; H17 1.21 -2.33 1.55; C18 -1.56 0.08 2.45; H19 -2.10 -0.87 2.48; H20 -0.99 0.24 3.37; C21 -2.41 1.19 2.07; H22 -2.11 2.21 2.35; C23 -3.72 1.00 1.59; H24 -4.42 1.84 1.61; H25 -4.19 0.01 1.65; O26 4.67 1.02 1.24; Rh(s) -0.03 1.39 -1.68; Rh(s) 0.52 -1.18 -1.67; Rh(s) 2.29 0.50 -0.76; Rh(s) -1.58 -1.67 -0.23; Rh(s) -2.26 1.04 -0.13; Rh(s) -1.01 -4.30 -0.21; Rh(s) 4.26 2.26 -0.22; Rh(s) 4.80 -0.28 -0.23; O(l) 4.14 -1.87 0.76; O(l) 0.45 4.22 -0.08; O(l) 2.08 -3.60 -0.07"}}, "notes": ["Rh(CH2CHCH2)3* is bound differently on the clean face (Rh to 5 Rh; C to 1 Rh (×3); C to 2 Rh (×3); H to 1 Rh (×2)), so the two faces' values are of unlike states.", "Some of the clean face's values are from a cell of another width."], "doubts": ["Some of these results are doubtful; see the notes after them."], "notes_on_the_results": {"doubts": ["In rev-vdW-DF2 2 of 4 starts of Rh(CH2CHCH2)3* on the clean face didn't stay as they were. The lowest of those became Rh(CH2CHCH2)2* + CH2CHCH2*, 0.73 eV below the given state, which may be short-lived.", "On PET-MAD 13 of 112 starts of Rh(CH2CHCH2)3* on the clean face broke up, so it may split as it lands. Its state is only the lowest that stayed whole."]}, "run_times": ["a search for a fragment's layers with the learned potential PET-MAD (160 atoms): 5,590 s on 16 vCPUs (Intel Xeon).", "anneals by molecular dynamics, and relaxations with a learned potential, and not DFT (134 atoms): 45 s on one shared H100.", "relaxations with a learned potential, and not DFT (134 atoms): 1 s on one shared H100.", "rev-vdW-DF2 relaxation of a slab in our DFT code, 5 runs (134 atoms): 206 to 1,126 s each on 16 vCPUs (AMD EPYC, Intel Xeon).", "rev-vdW-DF2 single point on a slab in our DFT code, with a search for lower electronic states, 4 runs (134 to 160 atoms): 62 to 2,749 s each on 16 vCPUs (AMD EPYC, Intel Xeon).", "a search for a fragment's poses with the learned potential PET-MAD (145 atoms): 4,305 s on 16 vCPUs (Intel Xeon).", "a search for a step's saddles with the learned potential PET-MAD, 3 runs (146 to 160 atoms): 3,837 to 5,126 s each on 16 vCPUs (AMD EPYC, Intel Xeon).", "a search for a fragment's poses among spectators with the learned potential PET-MAD (159 atoms): 3,311 s on 16 vCPUs (Intel Xeon).", "rev-vdW-DF2 search for a saddle and its ends in our DFT code, with the learned potential PET-MAD choosing the steps, 2 runs (160 atoms): 2,920 to 7,456 s each on 16 vCPUs (AMD EPYC, Intel Xeon).", "r²SCAN+rVV10 single point on a slab in our DFT code, with a search for lower electronic states, 2 runs (134 to 160 atoms): 263 to 736 s each on 16 vCPUs (AMD EPYC, Intel Xeon).", "optB88-vdW single point on a slab in our DFT code, with a search for lower electronic states, 2 runs (134 to 160 atoms): 95 to 107 s each on 16 vCPUs (AMD EPYC).", "RPBE single point on a slab in our DFT code, with a search for lower electronic states, 2 runs (134 to 160 atoms): 96 to 123 s each on 16 vCPUs (AMD EPYC, Intel Xeon).", "rev-vdW-DF2 force constants of an adsorbate by finite differences in our DFT code, 5 runs (160 atoms): 1,629 to 2,396 s each on 16 vCPUs (AMD EPYC, Intel Xeon)."]}